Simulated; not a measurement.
{"series": "The transition-metal-rich antiphase boundary on (2 1 0), with the vector 1/2[1 -1 1], in CsCl type conductors", "what_changes": "the conductor", "about": "These values are gathered from the members' own records, and the series may have further members that aren't given here. A pair of members is compared in the methods that have both. The methods disagree on it if two put it in opposite orders, each by more than any stated margin, and it's otherwise too close to tell if one is within that margin. Signs are counted likewise. A percentage is null where the mean size is within the margin. Agreement between methods doesn't show that they're right.", "quantities": [{"quantity": "the specific resistance at 300 K, in fΩ m²", "methods_and_checks": [{"for": ["CoAl (CsCl type)"], "about": "A resistance is from the Landauer transmission, and leaves out the perfect crystals' ballistic one. We found no usable measurement of the resistance of a boundary or fault in such a compound. On elemental metals' clean boundaries this method missed its lab check, as in earlier studies, since real polycrystals resisted up to several times as much. These energies haven't been compared with measurements."}, {"for": ["IrAl (CsCl type), where it slid into another fault, of about [0.6 -0.7 0.5]", "NiAl (CsCl type), where it slid into another fault, of about [0.44 -0.38 0.5]", "OsAl (CsCl type)", "RhAl (CsCl type), where it slid into another fault, of about [0.58 -0.66 0.5]", "RuAl (CsCl type)", "ScAl (CsCl type)"], "about": "Plane-wave DFT, of a sharp fault that r²SCAN relaxed. A resistance is from the Landauer transmission, and leaves out the perfect crystals' ballistic one. We found no usable measurement of the resistance of a boundary or fault in such a compound. On elemental metals' clean boundaries this method missed its lab check, as in earlier studies, since real polycrystals resisted up to several times as much. These energies haven't been compared with measurements."}], "members": [{"member": "CoAl (CsCl type)"}, {"member": "IrAl (CsCl type), where it slid into another fault, of about [0.6 -0.7 0.5]", "note": "Its two sides slid by a further 0.7 Å, so its vector is now about [0.6 -0.7 0.5] in the conventional cell's three vectors, and its values aren't those of the ideal antiphase boundary.", "r²SCAN": 5.17, "PBEsol": 4.31, "LAK": 7.65, "PBEsol+SOC": 6.59}, {"member": "NiAl (CsCl type), where it slid into another fault, of about [0.44 -0.38 0.5]", "note": "Its two sides slid by a further 0.4 Å, so its vector is now about [0.44 -0.38 0.5] in the conventional cell's three vectors, and its values aren't those of the ideal antiphase boundary.", "r²SCAN": 0.359, "PBEsol": 0.339, "LAK": 0.398}, {"member": "OsAl (CsCl type)", "note": "In PBEsol+SOC: the program didn't reach its target for the k-points.", "r²SCAN": 1.86, "PBEsol": 1.79, "LAK": 1.91, "PBEsol+SOC": 1.93}, {"member": "RhAl (CsCl type), where it slid into another fault, of about [0.58 -0.66 0.5]", "note": "Its two sides slid by a further 0.5 Å, so its vector is now about [0.58 -0.66 0.5] in the conventional cell's three vectors, and its values aren't those of the ideal antiphase boundary.", "r²SCAN": 1.37, "PBEsol": 1.33, "LAK": 1.46}, {"member": "RuAl (CsCl type)", "r²SCAN": 1.91, "PBEsol": 1.78, "LAK": 2.04}, {"member": "ScAl (CsCl type)", "note": "Moments lower the cell by 0.01 eV in r²SCAN (with up to 0.1 μB). Not every method gains by them, so they may be a functional's error. The energy takes that state, unrelaxed, but the structure and the resistance are those of the higher state without spin.", "r²SCAN": 2.87, "PBEsol": 3.0, "LAK": 2.95}]}]}